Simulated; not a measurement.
{"formula": "SnSeS", "space_group": "C2/m", "property": "Mössbauer parameters", "of": {"nucleus": "119Sn"}, "method": {"name": "r²SCAN+rVV10", "program": "dft", "known_error": "In our tests its isomer shifts missed 27 measured ones by 0.12 mm/s on average, and its splittings were typically a quarter off, and too large for tin(II)."}, "notes": ["The parameters are for atoms at rest. Velocities are for the γ ray of 23.87 keV. The splitting has the sign of eQVzz, for the excited level's tabulated quadrupole moment Q of −132 mb (Stone, IAEA, INDC(NDS)-0833, 2021).", "The isomer shift is against CaSnO₃ or SnO₂, from the density at the nucleus by a straight line that is fitted to the measured shifts of 27 sites. How well it ranks similar crystals hasn't been tested.", "Spin–orbit coupling is left out, which can move the gradients at and beside Sn. In our tests it moved some heavy elements' by next to nothing, and Bi's in Bi₂Se₃ by over half."], "caution": "The crystal's structure or ground state is in some doubt; see the notes after the results.", "values": {"sites": {"Sn": {"isomer_shift_mm_per_s": 1.21, "quadrupole_splitting_mm_per_s": -0.06, "Vzz_1e21_V_per_m2": 0.7, "asymmetry": 0.75, "Vzz_axis": "at 71° to its shortest bond (to S)"}}}, "structure": {"cell": {"a": 12.623, "b": 3.747, "c": 6.472, "beta": 100.68}, "sites": [["Sn", "4i", 0.2507, 0, 0.2469], ["Se", "4i", 0.3785, 0, 0.6308], ["S", "4i", 0.1337, 0, 0.876]], "relaxed_in": "r²SCAN+rVV10", "starting_structure": "a calculated one from the Alexandria database"}, "ground_state": {"method": "r²SCAN+rVV10", "program": "dft", "energy_above_hull_meV_per_atom": 9, "magnetic_order": "none"}, "notes_on_the_results": {"notes": ["By Löwdin's projections, Sn's valence shell holds 1.21 s and 2.04 p electrons, of which the p orbital along the axis of Vzz holds 0.67 electrons, and the two across it 0.68 each on average. These counts move charge from anions to cations, so they compare only between sites with like neighbours, and to about 0.03 electron. In our tests an imbalance of under 0.2 electron followed the gradient poorly. In a few test crystals an s electron was worth about +3.6 mm/s of shift, and a p electron −0.4.", "The remaining notes are on the crystal's structure and ground state.", "At its size, the gap in r²SCAN+rVV10 is typically 20 to 40% too narrow, by our tests, and can be under half the real one."]}, "run_times": {"this_property": ["r²SCAN+rVV10 single point with electric field gradients (6 atoms, 270 k-points): 10 s on 4 vCPUs (AMD EPYC).", "r²SCAN+rVV10 single point (6 atoms, 270 k-points): 15 s on 4 vCPUs (AMD EPYC).", "Together these used 1.7 vCPU-minutes."]}}